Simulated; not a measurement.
{"formula": "FeVF6", "space_group": "R-3", "property": "phonon spectrum", "method": {"name": "harmonic phonons by finite displacements in r²SCAN+U", "program": "The DFT code for the forces and phonopy 4.13 for the interpolation, with our own scripts for the force constants and sums", "known_error": "In our tests of r²SCAN on magnetic insulators, mostly with a U, the highest optical frequency at Γ, without any longitudinal shift, was typically 1% from the measured one and at worst 35% (17 crystals), and the entropy, which lacks the spins' part, up to 22% too low (4)."}, "notes": ["The force constants are from frozen waves at 4 distinct wavevectors, on a superlattice that is at least 10 Å across.", "The LO–TO splitting is from Born charges and ε∞ found by perturbation theory with PBEsol+U, on the crystal as relaxed in PBEsol+U, with a U of 3.5 eV on Fe and 2.4 eV on V, so the longitudinal modes and the highest frequency are less sure than the rest.", "The optical frequencies at Γ are without the shift of the longitudinal modes.", "The sums over the modes are given whether or not the crystal survives to each temperature, and leave out anharmonicity, thermal expansion and the spins' part.", "The forces are those of its calculated ferrimagnetic order at 0 K.", "An instability between the calculated wavevectors could be missed, as could a weak one to a uniform strain.", "The Debye temperature is that of a Debye spectrum with the same mean frequency, and can lie far from the usual one, which rests on the sound waves.", "The dispersion's lines are in the reciprocal axes of the conventional cell, and run from Γ up to the wave that doubles the primitive cell. A point with * is interpolated, which is least sure for the lowest branches, and can make a real mode imaginary. At ζ = 0 the longitudinal modes have their shift for that direction.", "Wavevectors q are in the reciprocal axes of the conventional cell.", "The remaining notes are on the crystal's structure and ground state.", "In our tests on five chlorides and bromides, the gap in r²SCAN with a U was up to 1.5 eV too narrow. We have tested no fluoride, whose gap may be several eV too narrow.", "r²SCAN+U can choose the wrong magnetic order, or give one to a crystal that really has none."], "values": {"has_imaginary_modes": false, "highest_frequency_cm-1": 631, "optical_frequencies_at_gamma_cm-1": [127, 127, 165, 165, 218, 220, 222, 237, 237, 276, 301, 301, 380, 380, 398, 398, 399, 495, 506, 506, 602], "highest_longitudinal_frequency_at_gamma_cm-1": 622, "frequencies_at_zone_boundary_cm-1": {"q = (0, 1/2, 1)": [73, 85, 129, 136, 170, 171, 177, 189, 196, 210, 235, 240, 249, 253, 305, 371, 412, 421, 452, 497, 507, 511, 546, 577], "q = (1/2, 0, 1/2)": [103, 117, 120, 136, 144, 156, 181, 196, 222, 228, 240, 258, 303, 315, 315, 341, 360, 374, 415, 421, 482, 488, 614, 625], "q = (0, 0, 3/2)": [112, 112, 121, 121, 156, 177, 206, 206, 217, 217, 231, 235, 316, 316, 339, 339, 343, 360, 420, 420, 485, 485, 618, 631]}, "dispersion_cm-1": {"(ζ, 0, 0)": {"ζ = 0": [0, 0, 0, 127, 127, 165, 173, 218, 220, 222, 237, 265, 276, 301, 301, 380, 380, 398, 399, 409, 495, 506, 602, 622], "ζ = 3/8*": [82, 94, 119, 136, 141, 164, 176, 196, 213, 226, 246, 261, 269, 301, 318, 349, 380, 390, 414, 423, 487, 500, 607, 617], "ζ = 3/4*": [74, 109, 124, 133, 151, 173, 185, 197, 211, 222, 234, 241, 282, 310, 327, 346, 358, 415, 417, 427, 483, 504, 603, 614], "ζ = 9/8*": [82, 96, 126, 131, 137, 181, 189, 193, 214, 225, 233, 250, 293, 300, 317, 351, 373, 391, 408, 428, 488, 497, 609, 620], "ζ = 3/2": [73, 85, 129, 136, 170, 171, 177, 189, 196, 210, 235, 240, 249, 253, 305, 371, 412, 421, 452, 497, 507, 511, 546, 577]}, "(ζ, ζ, 0)": {"ζ = 0": [0, 0, 0, 127, 127, 165, 173, 218, 220, 222, 237, 265, 276, 301, 301, 380, 380, 398, 399, 409, 495, 506, 602, 622], "ζ = 1/6*": [53, 91, 95, 132, 134, 167, 179, 205, 211, 223, 239, 267, 276, 302, 326, 351, 358, 402, 411, 417, 488, 505, 606, 618], "ζ = 1/4*": [79, 114, 124, 137, 144, 164, 178, 183, 206, 232, 246, 255, 270, 313, 323, 329, 366, 417, 419, 426, 483, 506, 602, 612], "ζ = 1/3*": [101, 115, 122, 144, 152, 162, 171, 182, 204, 233, 236, 242, 264, 291, 302, 354, 395, 410, 435, 450, 487, 506, 590, 599], "ζ = 1/2": [73, 85, 129, 136, 170, 171, 177, 189, 196, 210, 235, 240, 249, 253, 305, 371, 412, 421, 452, 497, 507, 511, 546, 577]}, "(0, 0, ζ)": {"ζ = 0": [0, 0, 0, 127, 127, 165, 165, 219, 220, 237, 237, 263, 276, 301, 301, 380, 380, 398, 398, 402, 506, 506, 602, 619], "ζ = 3/8*": [38, 38, 54, 129, 129, 167, 167, 212, 218, 237, 237, 272, 275, 301, 301, 375, 375, 399, 401, 401, 503, 503, 604, 621], "ζ = 3/4*": [71, 71, 102, 132, 132, 175, 175, 202, 215, 236, 236, 263, 299, 303, 303, 363, 363, 389, 408, 408, 496, 496, 611, 625], "ζ = 9/8*": [97, 97, 129, 129, 138, 188, 191, 191, 219, 229, 229, 249, 309, 309, 325, 348, 348, 374, 416, 416, 488, 488, 616, 629], "ζ = 3/2": [112, 112, 121, 121, 156, 177, 206, 206, 217, 217, 231, 235, 316, 316, 339, 339, 343, 360, 420, 420, 485, 485, 618, 631]}}, "density_of_states": {"bin_width_cm-1": 40, "percent_of_modes": [0, 2, 7, 11, 11, 14, 8, 7, 4, 6, 10, 2, 8, 0, 3, 5]}, "mean_frequency_cm-1": 297, "mean_frequency_by_element_cm-1": {"Fe": 271, "V": 324, "F": 296}, "debye_temperature_of_the_mean_frequency_K": 569, "widest_gap_cm-1": 35, "branch_groups": [{"branches": 22, "range_cm-1": [0, 511], "kinetic_energy_percent": {"F": 74, "Fe": 13, "V": 13}}, {"branches": 2, "range_cm-1": [546, 631], "kinetic_energy_percent": {"F": 86}}], "zero_point_energy_meV_per_atom": 55.2, "vibrational_free_energy_meV_per_atom": {"50 K": 55, "100 K": 53, "200 K": 43, "298 K": 24, "600 K": -72, "1000 K": -256}, "vibrational_entropy_J_per_K_mol_atoms": {"50 K": 1.2, "100 K": 5.3, "200 K": 14.5, "298 K": 22.1, "600 K": 37.7, "1000 K": 50.1}, "isochoric_heat_capacity_J_per_K_mol_atoms": {"50 K": 3.1, "100 K": 9.3, "200 K": 17.1, "298 K": 20.6, "600 K": 23.7, "1000 K": 24.5}, "isochoric_specific_heat_at_298_K_J_per_g_K": 0.747, "mean_on_site_force_constant_N_per_m": {"Fe": 303, "V": 389, "F": 124}, "rms_displacement_along_one_axis_at_298_K_Å": {"Fe": 0.078, "V": 0.075, "F": 0.109}, "rms_displacement_along_one_axis_at_0_K_Å": {"Fe": 0.04, "V": 0.039, "F": 0.064}, "rms_displacement_by_axis_at_298_K_Å": {"Fe": {"c": 0.076, "perpendicular to c": 0.08}, "V": {"c": 0.073, "perpendicular to c": 0.076}, "F": {"c": 0.111, "perpendicular to c": 0.108}}}, "structure": {"cell": {"a": 5.078, "c": 13.459}, "sites": [["Fe", "3a", 0, 0, 0], ["V", "3b", 0, 0, 0.5], ["F", "18f", -0.0014, 0.3834, 0.75]], "relaxed_in": "r²SCAN+U (U = 2.5 eV on Fe and 1 eV on V)", "starting_structure": "a calculated one from the Alexandria database"}, "ground_state": {"method": "r²SCAN+U", "program": "dft", "energy_above_hull_meV_per_atom": 1, "magnetic_order": "ferrimagnetic"}, "notes_on_the_results": {"notes": ["The zone's boundary is listed only where a wave doubles the cell. The softest mode there has 43% of its kinetic energy on F, 30% on Fe and 27% on V."]}, "run_times": {"this_property": ["r²SCAN+U single point (8 atoms, 6×6×6 k-mesh, spin-polarised): 16 s on 4 vCPUs (AMD EPYC).", "r²SCAN+U single point, 42 runs (spin-polarised): from 13 s (8 atoms, 6×6×6 k-mesh) to 46 s (16 atoms, 108 k-points) on 16 vCPUs (AMD EPYC), summing to 21 min.", "PBEsol+U single point, 6 runs (8 atoms, spin-polarised): from 6 s (4×4×4 k-mesh, light settings) to 17 s (432 k-points) on 4 vCPUs (AMD EPYC), summing to 60 s.", "PBEsol+U search for the lowest filling of the orbitals, 2 runs (8 atoms, 3×3×3 k-mesh, spin-polarised, light settings): 2 to 16 s each on 4 vCPUs (AMD EPYC).", "PBEsol+U relaxation (8 atoms, 6×6×6 k-mesh, spin-polarised, 6 steps): 11 s on 16 vCPUs (AMD EPYC).", "PBEsol+U single point with band energies (8 atoms, 432 k-points, bands at 249 k-points, spin-polarised): 10 s on 16 vCPUs (AMD EPYC).", "PBEsol+U single point with band energies (8 atoms, 432 k-points, bands at 67 k-points, spin-polarised): 19 s on 4 vCPUs (AMD EPYC).", "PBEsol+U DFPT permittivity and Born charges with their ground state (8 atoms, 6×6×6 k-mesh, further k-points of its own for the field's response, spin-polarised): 27 s on 16 vCPUs (AMD EPYC).", "phonopy, phonon spectrum and thermal properties from given force constants (8 atoms): 3 s on 4 vCPUs (AMD EPYC).", "phonopy, phonon density of states from given force constants (8 atoms): 2 s on 4 vCPUs (AMD EPYC).", "phonopy, phonon dispersion from given force constants (8 atoms): 1 s on 4 vCPUs (AMD EPYC).", "Together these used 5.9 vCPU-hours."]}}